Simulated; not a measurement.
{"formula": "VOF3", "space_group": "P2_1/c", "property": "lattice thermal conductivity", "of": {"temperature_K": 600}, "method": {"name": "the phonons' Boltzmann equation with three-phonon, four-phonon and isotope scattering, and wave-like tunnelling between branches, on forces from r²SCAN+rVV10", "program": "The DFT code, phono3py 4.13 and FourPhonon 1.3, with our own scripts for the force constants", "known_error": "Our test against measurement left out runs that failed such a check."}, "notes": ["The crystal is taken as perfectly ordered, and any mixing of its elements on one kind of site, as in a solid solution, would usually lower the conductivity, and greatly if their masses differ widely.", "An element's sites are numbered in the order in which the structure lists them.", "Wavevectors q are in the reciprocal axes of the conventional cell.", "The remaining notes are on the crystal's structure and ground state.", "A crystal with this formula and space group has been made, but this one began from another, predicted structure, and needn't have the same arrangement of atoms.", "In our tests on thirteen oxides of pentavalent V, the gap in r²SCAN was from 13% narrower than the measured one to 30% wider, and more often wider."], "caution": "Some of these results are doubtful; see the notes after them.", "structure": {"cell": {"a": 4.445, "b": 4.615, "c": 12.295, "beta": 111.15}, "sites": [["V", "4e", 0.1979, 0.2038, 0.1772], ["O", "4e", 0.4583, 0.5513, 0.694], ["F", "4e", 0.067, 0.0791, 0.2975], ["F", "4e", 0.1521, 0.578, 0.4256], ["F", "4e", 0.2897, 0.0632, 0.584]], "relaxed_in": "r²SCAN+rVV10", "starting_structure": "a calculated one from the Materials Project"}, "values": {"conductivity_W_per_m_K": null}, "ground_state": {"method": "r²SCAN+rVV10", "program": "dft", "energy_above_hull_meV_per_atom": 33, "magnetic_order": "none"}, "notes_on_the_results": {"notes": ["The conductivity isn't settled, since much of the heat would pass by tunnelling between modes, which this method overestimates in a crystal of weakly bound layers, chains or molecules.", "The solution itself came to 1.38 W/(m K), as a mean over directions. That and the figures below may be far off, and count as no values. The force constants were fitted to the forces in 70 randomly displaced supercells, with Born charges found by perturbation theory with r²SCAN.", "By direction, the solution came to 1.84 W/(m K) along a, 1.73 along b and 0.69 along c, and its principal values are 0.55, 1.73 and 1.84. The lowest lies 2° from the normal to a and b. The lowest isn't settled, since much of it is tunnelling between modes, which this method overestimates across weakly bound layers or chains.", "The heat capacity is 3.22 MJ/(m³ K). In displacements as large as classical thermal motion's, the cubic forces are 22% of the harmonic ones. The strongest bonds set that figure, which says little of a loosely held atom. Over all the modes, most of which carry little heat, the phonons' widths are on average 7.0% of their frequencies. Four-phonon collisions make 24% of the scattering of those that carry the heat.", "Half of the heat is carried by phonons below 72 cm⁻¹, and nine tenths below 366, in a spectrum that reaches 1033 and whose widest gap runs from 802 to 932. Half is carried by free paths of over 3.0 nm, in modes that hold 2.8% of the heat capacity. Half is carried by phonons that are faster than 2.3 km/s, and half by those that live longer than 1.1 ps. These medians follow whichever modes still carry the heat, so more scattering can raise them.", "By frequency, in steps of 100 cm⁻¹ from zero, the shares of the heat are 71, 11, 6, 3, 0, 1, 0 and 2%, with 5% above 800. By branch, counted from the lowest at each wavevector, the first 6 carry 19, 18, 14, 8, 9 and 7%, and the other 54 together 25%.", "These are the 8 modes with the largest shares of the heat on this mesh of 363 wavevectors, each with its number of equivalent wavevectors, its frequency, speed and lifetime, and their joint share: branch 2 at q = (1/11, 1/11, 0), ×4, 30 cm⁻¹, 3.1 km/s, 5.5 ps, 1.6%; branch 2 at q = (1/11, 0, 0), ×2, 24 cm⁻¹, 3.4 km/s, 5.7 ps, 1.2%; branch 3 at q = (1/11, 0, −1/3), ×2, 33 cm⁻¹, 4.0 km/s, 2.9 ps, 1.1%; branch 2 at q = (1/11, 1/11, −1/3), ×4, 31 cm⁻¹, 2.7 km/s, 3.8 ps, 1.0%; branch 3 at q = (0, 1/11, 0), ×2, 32 cm⁻¹, 5.0 km/s, 2.5 ps, 1.0%; branch 3 at q = (1/11, 1/11, 0), ×4, 46 cm⁻¹, 4.5 km/s, 1.5 ps, 0.9%; branch 2 at q = (1/11, 0, −1/3), ×2, 22 cm⁻¹, 2.2 km/s, 6.8 ps, 0.8%; branch 1 at q = (1/11, 1/11, −1/3), ×4, 24 cm⁻¹, 2.0 km/s, 5.7 ps, 0.8%. The modes nearest Γ also stand for the longer waves that the mesh misses, so their shares, and those of the lowest frequencies, depend on the mesh. The four-phonon rates are sampled at random, so the lifetime and share of a mode that is scattered mostly that way can be far off.", "It would be 28% higher without four-phonon scattering, the same with one isotope of each element, and 2% lower by relaxation times, which treat every collision as resisting the flow. Tunnelling between modes gives 34% of it, or 0.47 W/(m K), which is left out of the shares of the heat above. Our own correction for the longest sound waves, which phono3py's mesh samples poorly, gives 5% of the conductivity. In grains of 100 nm, whose walls scatter every phonon, it is 1.34 W/(m K), or 97% as much. That includes 0.47 W/(m K) of tunnelling, which was calculated again with the walls' scattering added to the modes' widths. Of the heat in those grains, tunnelling aside, half is carried below 73 cm⁻¹ and nine tenths below 380, and the lowest three branches carry 50%. Tunnelling isn't calculated again for the mean values without four-phonon scattering and with one isotope of each element, but is held at 0.47 W/(m K).", "By the fitted force constants, the lowest optical mode at Γ is 40 cm⁻¹, moving the atoms mostly along a, with 45% of its kinetic energy on V, 41% on F (18% on F1 and 14% on F3) and 14% on O; and the lowest mode of the waves that double the cell, at q = (0, 0, 1/2), is 25 cm⁻¹, with 44% of its kinetic energy on F (17% on F3 and 16% on F1), 42% on V and 14% on O. Under 40 cm⁻¹ the fit can be off by tens of cm⁻¹, and can hide a weak instability. A mode can be low because its atoms are heavy, so these shares needn't show which atom is held most loosely.", "At 600 K its phonons are strongly damped. Heat then also shifts their frequencies, which is left out, and can change the value by a third or more.", "A separate calculation of its harmonic spectrum, by frozen waves, found no imaginary mode at its own wavevectors.", "The remaining notes are on the crystal's structure and ground state.", "The crystal lies 33 meV per atom above another structure of this formula, one from our own calculations in space group P2_1/c too but with its atoms arranged differently."]}, "run_times": {"this_property": ["Drawing of randomly displaced supercells: 2 s on 4 vCPUs (AMD EPYC).", "r²SCAN+rVV10 single point, 64 runs: from 5 s (60 atoms, 2×2×2 k-mesh) to 32 s (80 atoms, 4 k-points) on 16 vCPUs, summing to 12 min.", "r²SCAN+rVV10 single point, 10 runs: from 8 s (60 atoms, 4 k-points) to 9 s (80 atoms, 2 k-points) on 4 vCPUs (AMD EPYC), summing to 87 s.", "r²SCAN DFPT permittivity and Born charges with their ground state (20 atoms, 40 k-points, further k-points of its own for the field's response): 17 s on 16 vCPUs (AMD EPYC).", "phono3py and FourPhonon, phonon Boltzmann transport with three-phonon scattering and randomly sampled four-phonon processes, after a fit of force constants to given forces (20 atoms, 363 three-phonon q-points): 8.4 min on 16 vCPUs (AMD EPYC).", "Together these used 5.7 vCPU-hours."]}}